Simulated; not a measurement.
{"formula": "Ca2CrPt4Ge3", "space_group": "P-4m2", "property": "orbital make-up of the electronic states", "method": {"name": "r²SCAN, with Löwdin's projections of the states", "program": "our DFT code", "known_error": "In our tests on 61 crystals, our DFT code and VASP agreed within 0.05 eV on a centre and 1 point on a share nine times in ten, but another choice of orbitals often changes a share by 10 to 60% of itself, and typically moves a centre by 0.1 eV, or by 0.3 for an early metal's d and 0.7 for a metal's p."}, "notes": ["Our DFT code projects the states on free atoms' orbitals, made orthogonal by Löwdin's method, and our own script averages over energy, so counts and shares are approximate.", "A shell's centre is the mean energy of the middle 80% of its filled states, over all its element's atoms, and its marks are the means around their 10% and 90% points. Its count includes its share of the bonds, so a formally empty shell has one too.", "Energies are from the Fermi level, and states are counted down to −12 eV, or −17 for Cr 3d, Ge 4s and Ge 4p. A shell may have gaps between its marks, so its centre is a mean and needn't be a level. Weight in a distant band can pull a mark far out, and the centre too.", "Densities of states are of both spins, and are converged to about 5%, except beside narrow peaks and in dips. Those at the Fermi level are averaged over about 0.1 eV, so beside a steep edge they take in its tail.", "The rest of the states lies in shells that aren't named, such as most elements' outer s, or in no orbital, as between the atoms. Most metals' empty p shells aren't projected on, so their neighbours' counts and shares take in part of that weight.", "The empty d shell of Ca is projected on for the shares, and not for the counts.", "The d shell of Ca is wide enough to take in part of the neighbours' states, so its weight at the Fermi level can be too high.", "These states are calculated without spin–orbit coupling, which would split Pt 5d.", "The remaining notes are on the crystal's structure and ground state.", "r²SCAN puts the magnetic metals Cr, Fe and Co too low in energy beside many of their compounds, so one that has been made can seem unstable, most of all where that element is among its competing phases.", "r²SCAN can give a metal moments that are too large, or that the real one lacks, and can choose the wrong order."], "values": {"filled_shells": {"Cr 3d": {"electrons_per_atom": 5.0, "centre_eV": -1.85, "lower_mark_eV": -4.5, "upper_mark_eV": -0.5}, "Pt 5d": {"electrons_per_atom": 9.1, "centre_eV": -3.96, "lower_mark_eV": -5.7, "upper_mark_eV": -2.1}, "Ge 4s": {"electrons_per_atom": 1.5, "centre_eV": -9.33, "lower_mark_eV": -10.9, "upper_mark_eV": -2.5}, "Ge 4p": {"electrons_per_atom": 3.1, "centre_eV": -3.93, "lower_mark_eV": -6.3, "upper_mark_eV": -0.6}}, "states_at_the_fermi_level_per_eV_per_atom": 0.48, "mean_states_per_eV_per_atom_in_ranges_from_the_fermi_level": {"−1.5 to 0 eV": 0.58, "−0.3 to 0 eV": 0.38, "0 to 0.3 eV": 0.48, "0 to 1.5 eV": 0.45}, "shares_at_the_fermi_level_percent": {"Pt 5d": 38, "Ge 4p": 31, "Ca 3d": 11, "Cr 3d": 8, "Ge 4s": 2, "the rest": 11}, "states_at_the_fermi_level_per_eV_per_atom_of_its_element": {"Ca 3d": 0.26, "Cr 3d": 0.37, "Pt 5d": 0.46, "Ge 4s": 0.034, "Ge 4p": 0.5}}, "structure": {"cell": {"a": 4.163, "c": 10.701}, "sites": [["Ca", "2g", 0, 0.5, 0.252], ["Cr", "1a", 0, 0, 0], ["Pt", "1c", 0.5, 0.5, 0.5], ["Pt", "1d", 0, 0, 0.5], ["Pt", "2g", 0, 0.5, 0.8616], ["Ge", "1b", 0.5, 0.5, 0], ["Ge", "2g", 0, 0.5, 0.6355]], "relaxed_in": "r²SCAN", "starting_structure": "a calculated one from the Alexandria database"}, "ground_state": {"method": "r²SCAN", "program": "our DFT code", "energy_above_hull_meV_per_atom": 29, "magnetic_order": "antiferromagnetic"}, "notes_on_the_results": {"notes": ["Within 1.5 eV of the Fermi level the density of states, per eV and atom and averaged over about 0.1 eV, is highest (0.80) at −1.25 eV. It stays above half of that from −1.53 to −0.28 eV, which reaches beyond those 1.5 eV. Within 1.5 eV of the Fermi level it is lowest (0.33) at the upper end of that range."]}, "run_times": {"this_property": ["Our DFT code, r²SCAN single point with density of states, 2 runs (20 atoms, 6×6×6 k-mesh, 12×12×12 k-mesh for the density of states, spin-polarised): 4.0 to 4.7 min each on 16 vCPUs (AMD EPYC).", "Of these, the runs added for the analysis of the shells (methods run: r²SCAN) used 75 vCPU-minutes.", "Of these, the runs added for the analysis of the Fermi level (methods run: r²SCAN) used 64 vCPU-minutes.", "A calculation may also rest on runs that weren't added for it."]}}